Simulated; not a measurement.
{"formula": "SiTe2", "space_group": "P2_1/c", "property": "refractive index and optical absorption", "method": {"name": "r²SCAN+rVV10 by independent particles, moved to HSE06's gap, without excitons, local fields, phonons or spin–orbit coupling", "program": "dft", "known_error": "In our tests on 54 crystals with direct gaps over 1.2 eV, it missed the refractive index measured below the gap by 3% on average, while Abbe numbers were about a quarter too high, and absorption near the edge was often only half the measured."}, "notes": ["Local fields would lower the index and the absorption most for light polarised perpendicular to its layers. In our tests on four layered semiconductors, that index less the one within the layers was 0.2 to 0.6 too high, so a large birefringence may be half the real one, and a small one many times too small or of the wrong sign. If p, d or f levels of Te form a band edge, spin–orbit coupling mixes them, which can brighten a weak or forbidden transition, though not one that parity forbids, and can shrink the spread between polarisations.", "The onsets share the error of HSE06's gap. In our tests on 150 semiconductors to which it gave 1 to 4 eV, HSE06 missed the measured gap by 0.3 eV on average, and was up to about 1 eV too narrow in ionic ones.", "Coordinates of k are in the reciprocal axes of the conventional cell.", "The remaining notes are on the crystal's structure and ground state.", "Without spin–orbit coupling, a narrow gap in r²SCAN+rVV10 of a compound of Sb, Te, Hg or Tl can be too wide as well as too narrow.", "With spin–orbit coupling a gap in r²SCAN+rVV10 is usually too narrow, so it needn't be nearer the real one than the gap without."], "caution": "Some of these results are doubtful; see the notes after them.", "structure": {"cell": {"a": 6.697, "b": 9.222, "c": 6.615, "beta": 98.33}, "sites": [["Si", "4e", 0.1218, 0.1346, 0.1179], ["Te", "4e", 0.2521, 0.6063, 0.5048], ["Te", "4e", 0.2538, 0.132, 0.4941]], "relaxed_in": "r²SCAN+rVV10", "starting_structure": "a guess, made by putting other elements into another crystal's structure, and relaxing or resizing it with learned potentials"}, "values": {"refractive_index_at_long_wavelengths": 2.85, "electronic_permittivity": 8.12, "refractive_index_at_589_nm": 3.32, "refractive_index_at_589_nm_by_polarisation": {"at 21° from a": 3.03, "along b": 3.39, "at 29° from c": 3.54}, "birefringence_at_long_wavelengths": 0.217, "birefringence_at_589_nm": 0.507, "abbe_number": null, "onset_of_direct_absorption_at_1_per_μm_eV": 1.87, "onset_above_band_gap_eV": 0.53, "onset_of_direct_absorption_at_10_per_μm_eV": 2.5, "direct_absorption_at_589_nm_per_μm": 4.9, "efficiency_of_an_ideal_solar_cell_0.5_μm_thick_by_direct_absorption_percent": 16.9}, "ground_state": {"method": "r²SCAN+rVV10", "program": "dft", "energy_above_hull_meV_per_atom": 7, "magnetic_order": "none"}, "notes_on_the_results": {"notes": ["Every transition is moved up by 0.44 eV, which makes the least direct gap 1.83 eV, as in HSE06. The band gap in HSE06 is 1.35 eV, and without phonons nothing is absorbed between the two.", "The transition across r²SCAN+rVV10's least direct gap, at a point near k = (0.47, 0.17, −0.36), is weak: its Kane energy 2|p|²/m is 0.08 eV, as a mean over polarisations. The first transition at that point whose mean Kane energy is 1 eV or more lies 2.10 eV higher.", "Some polarisation reaches 1 per μm at 1.86 eV, and at 1.97 eV all of them do, a spread of 0.11 eV. The first polarisation lies at 22° from a and the last at 25° from c, 85° apart.", "Up to 9 eV, the mean ε₂, smoothed, has a peak of 13 at 5.0 eV.", "Light of 589 nm lies above the direct gap, so the index there is the real part of a complex one, which we haven't tested and which can change fast with the wavelength. The mean index rises by 0.1129 from 656 to 486 nm, for an Abbe number of 20.6, which doesn't count, since the crystal absorbs at or near those wavelengths.", "Sunlight (AM1.5G) offers 34.8 mA/cm² above the band gap of 1.35 eV, of which a film 500 nm thick on a mirror, with no reflection at its front, absorbs 17.8 by direct transitions. With only the radiative loss of a perfect absorber with that gap, a film's efficiency would be 16.9%. With so indirect a gap a real film also absorbs with a phonon's help, as silicon does, and could be far more efficient.", "Spin–orbit coupling, which is left out, narrows the band gap by 0.20 eV, but hardly changes the least direct one.", "The remaining notes are on the crystal's structure and ground state.", "The crystal lies 7 meV per atom above another structure of this formula, one built by analogy with a form of SiS₂, in space group P2_1/c too, whose strongest bonds, judged by their lengths, form a three-dimensional network."]}, "run_times": {"this_property": ["HSE06 single point with band energies (12 atoms, 45 k-points, bands at 9 k-points): 27 s on 32 vCPUs (AMD EPYC).", "r²SCAN+rVV10 single point with independent-particle optics, 2 runs (12 atoms, 48 k-points): 43 s (1 k-point for the optics, 21 empty bands) and 11 min (70 empty bands) on 4 vCPUs (AMD EPYC).", "Together these used 60 vCPU-minutes."]}}